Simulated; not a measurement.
{"formula": "Si2ON2", "space_group": "Cmc2_1", "property": "a dopant's or impurity's charge states, levels and formation energy", "of": {"defect": "interstitial H"}, "series": ["Guests between the atoms in Si2ON2 (Cmc2_1)", "H between the atoms in different crystals"], "results": {"r²SCAN": {"method": {"name": "r²SCAN supercell at one k-point, searched from several starting structures in PBEsol, corrected for its size, and set against HSE06's band edges, with the energies of the states that are stable or nearly so from a larger supercell of 160 atoms", "program": "VASP 6.6.1 for the supercells and the alignment of the band edges, and our DFT code for the host's permittivities, gap in HSE06 and competing phases, with our own scripts for the search, the relaxations and the size correction", "known_error": "As it's run here, 10 levels of interstitial hydrogen were 0.07 eV from measured ones on average, or 25% of their mean depth, and mostly too deep. The tests of the method as it's run here weren't blind: the calculation, and our rules for which values count, were refined after results on those cases had been seen, though nothing was fitted to them. With earlier builds and no larger supercell, a blind test passed our mark on hydrogen in eight semiconductors, whose depths were 0.07 eV from measured ones on average (17% of the mean depth). In wide gaps hydrogen came out deep where a shallow state is also seen. Formation energies were checked only for 8 interstitial 3d metals in Si, and were 0.43 eV (16%) from measured ones on average, and mostly too low.", "formation_energies": "They are VASP's, all lowered by 0.04 eV, which is our DFT code's difference from it on single points at a charge of +1, each with its own elements. That is because VASP's PAW files here are lighter."}, "values": {"host_band_gap_in_HSE06_eV": 6.62, "stable_charges": [1, -1], "transition_levels": [{"charges": "+1/-1", "above_valence_band_eV": 3.81, "below_conduction_band_eV": 2.81}], "formation_energy_with_fermi_level_at_valence_band_top_eV": {"+1": -1.17, "0": 3.1, "-1": 6.45}, "formation_energy_with_fermi_level_in_mid_gap_eV": 2.14, "growth_for_these_energies": {"favours_the_defect": "most", "chemical_potentials_from_elements_at_0_K_eV": {"H": -0.71}, "in_equilibrium_with": ["H₂ gas at 1000 K and 1 bar"]}, "capture_of_a_carrier": {"charge_before": -1, "captures": "hole", "zero_phonon_line_eV": 3.34, "relaxation_energy_eV": 2.02, "mean_phonon_energy_meV": null, "huang_rhys_factor": null, "emission_peak_if_radiative_eV": 1.32, "emission_width_at_300_K_eV": null}}, "bader_charges": {"method": "Bader's partition of r²SCAN's density in our DFT code, on VASP's structures and spins, in units of e. They are usually much smaller than formal charges.", "by_the_cell's_charge": {"+1": {"guest": 0.43, "nearest_neighbours": [{"element": "N", "count": 1, "mean_charge": -2.05, "in_the_perfect_crystal": -2.41}]}, "−1": {"guest": -0.74, "nearest_neighbours": [{"element": "Si", "count": 1, "mean_charge": 3.2, "in_the_perfect_crystal": 3.26}]}}}, "second_code": {"method": "Our DFT code repeated the stable states in r²SCAN as single points on VASP's structures and spins, with its own PAW files and its own energies of the elements. It then searched each for a lower electronic state, with the spin free and the atoms held. The structures, the band edges, any change in a larger supercell and any hydrogen-like estimate are taken from the first calculation, so those aren't checked.", "levels_above_valence_band": {"(+1/−1)": {"VASP_eV": 3.81, "dft_eV": 3.82, "difference_as_percent_of_the_gap": 0.2}}, "formation_energy_from_the_elements_in_mid_gap": {"VASP_eV": 1.47, "dft_eV": 1.43, "difference_as_percent": -2.7}, "search_by_charge": {"+1": "It found no state more than 0.05 eV lower.", "−1": "It found no state more than 0.05 eV lower."}}, "g0w0": {"method": "Our DFT code ran G₀W₀ from r²SCAN, without spin–orbit coupling, on the host's own cell, with a k-mesh of 3×3×3, and on the defect's closed shells, with the supercell's 80 sites and one k-point. A closed shell's quasiparticle gives the level with the atoms held, and our own code corrects that for the cell's size, taking its charge as a point. VASP's energy of the relaxation that follows is added where an electron leaves, and subtracted where one arrives. A level that takes several electrons at once is the mean of its steps. These levels weren't converged in the cell's size or checked against measurements, and a d or f level can depend strongly on the functional from which G₀W₀ starts.", "host's_gap_eV": 7.62, "levels": {"(+1/−1)": {"r²SCAN's_level_as_percent_of_HSE06's_gap": 58, "G₀W₀'s_level_above_its_valence_band_eV": 4.34, "as_percent_of_its_gap": 57, "steps": [{"from_charge": 1, "to_charge": 0, "G₀W₀'s_level_with_the_atoms_held_eV": 7.27, "r²SCAN's_relaxation_energy_eV": 2.25, "change_in_a_larger_supercell_eV": 0.03}, {"from_charge": -1, "to_charge": 0, "G₀W₀'s_level_with_the_atoms_held_eV": 1.61, "r²SCAN's_relaxation_energy_eV": 2.02}]}}}}, "HSE06": {"method": {"name": "HSE06 supercell at one k-point, with the atoms relaxed from where r²SCAN left them after a search in PBEsol, and corrected for its size, with r²SCAN's changes of energy in a larger supercell of 160 atoms", "program": "Our DFT code, after the semilocal runs in VASP 6.6.1, with our own scripts for the search, the relaxations and the size correction", "known_error": "As it's run here, 10 levels of interstitial hydrogen were 0.06 eV from measured ones on average, or 23% of their mean depth. The tests of the method as it's run here weren't blind: the calculation, and our rules for which values count, were refined after results on those cases had been seen, though nothing was fitted to them. With an earlier build of VASP, no larger supercell and the atoms held, a blind test passed our mark on hydrogen in eight semiconductors, whose depths were 0.09 eV from measured ones on average (20% of the mean depth). In wide gaps hydrogen came out deep where a shallow state is also seen."}, "values": {"host_band_gap_eV": 6.6, "stable_charges": [1, -1], "transition_levels": [{"charges": "+1/-1", "above_valence_band_eV": 3.8, "below_conduction_band_eV": 2.8}]}}, "DD-RSH-CAM": {"method": {"name": "DD-RSH-CAM supercell at one k-point, with the atoms relaxed from where r²SCAN left them after a search in PBEsol, and corrected for its size, with r²SCAN's changes of energy in a larger supercell of 160 atoms", "program": "Our DFT code, after the semilocal runs in VASP 6.6.1, with our own scripts for the search, the relaxations and the size correction", "known_error": "As it's run here, 10 levels of interstitial hydrogen were 0.18 eV from measured ones on average, or 67% of their mean depth, and mostly too deep. We count that as a miss. The tests of the method as it's run here weren't blind: the calculation, and our rules for which values count, were refined after results on those cases had been seen, though nothing was fitted to them. With an earlier build of VASP, no larger supercell and the atoms held, a blind test passed our mark on hydrogen in eight semiconductors, whose depths were 0.13 eV from measured ones on average (29% of the mean depth). In wide gaps hydrogen came out deep where a shallow state is also seen."}, "values": {"host_band_gap_eV": 8.13, "stable_charges": [1, -1], "transition_levels": [{"charges": "+1/-1", "above_valence_band_eV": 4.85, "below_conduction_band_eV": 3.28}]}}}, "formation_energy_from_the_elements_in_mid_gap": {"about": "The guest comes from its element at 0 K, and any atom that it replaces returns to its own, so no compound limits their chemical potentials. The Fermi level is in the middle of HSE06's gap, and each method has its own lowest charge there. The elements have r²SCAN's structures and magnetic orders in each method, but for weak moments and moves worth under 0.05 eV, and any change that r²SCAN found in a larger supercell is added in each. Unless it's noted otherwise, the r²SCAN and rev-vdW-DF2 values are VASP's, shifted by our DFT code's difference from it on single points in r²SCAN. The HSE06 value comes from the same code and supercells as its levels, with no dispersion forces. The rev-vdW-DF2 value comes from single points in VASP on r²SCAN's structures and spins, at each charge within 0.5 eV of the lowest in r²SCAN. HSE06's and rev-vdW-DF2's formation energies haven't been checked against measurements.", "r²SCAN": {"program": "VASP, shifted towards our DFT code", "charge": 1, "energy_eV": 1.43}, "HSE06": {"program": "our DFT code", "charge": 1, "energy_eV": 1.45, "by_charge_with_fermi_level_at_valence_band_top_eV": {"+1": -1.85, "−1": 5.75}}, "rev-vdW-DF2": {"program": "VASP, shifted towards our DFT code", "charge": 1, "energy_eV": 1.4}, "agreement": {"on_the_sign": "they agree", "spread_eV": 0.05, "spread_as_percent_of_the_mean_size": 4}}, "explaining_quantities": {"about": "These are for the first supercell, and the charges that came out stable, except those whose energy is only an estimate. Each functional relaxes from the last one's structure, and stops once it's predicted to gain under 8 meV more (16 in r²SCAN, after its first step), so distances may be a few hundredths of an Å off its own minimum, or still the last one's. One k-point can split bonds that should be equal, by as much as 6% for a soft centre in a narrow gap, and so a splitting of that size doesn't show a real distortion. A guest's move off its site may be false too. Orbitals are Kohn–Sham ones at the supercell's one k-point, which misses the band edges, and count from that functional's own valence-band top with no correction for the cell's charge, so they aren't transition levels. The nearest atoms needn't all be bonded.", "host_band_edges_on_r²SCAN's_structure_with_the_mean_potentials_aligned": {"r²SCAN": {"valence_band_top_eV": 0.0, "conduction_band_bottom_eV": 5.63}, "HSE06": {"valence_band_top_eV": -0.72, "conduction_band_bottom_eV": 5.9}}, "host_static_permittivity_in_r²SCAN_principal_values": [5.4, 6.1, 6.5], "r²SCAN": {"moments_and_shares": "within VASP's atomic spheres", "by_charge": {"+1": {"nearest_atoms_Å": {"N": [1.05], "Si": [2.24, 2.27, 2.27]}, "the_cell's_moment_μB": 0, "highest_filled_orbital": {"eV": -0.18, "percent_on_the_guest": 0}, "lowest_empty_orbital": {"eV": 5.81, "percent_on_the_guest": 6}}, "-1": {"nearest_atoms_Å": {"Si": [1.53], "O": [2.18], "N": [2.36, 2.36]}, "largest_move_of_a_host_atom_Å": 0.51, "the_cell's_moment_μB": 0, "highest_filled_orbital": {"eV": 1.18, "percent_on_the_guest": 34}, "lowest_empty_orbital": {"eV": 6.2, "percent_on_the_guest": 1}}}}, "HSE06": {"moments_and_shares": "Hirshfeld's and Voronoi's, in our DFT code", "by_charge": {"+1": {"nearest_atoms_Å": {"N": [1.04], "Si": [2.24, 2.26, 2.27]}, "largest_move_of_a_host_atom_Å": 0.22, "the_cell's_moment_μB": 0, "highest_filled_orbital": {"percent_on_the_guest": 0}, "lowest_empty_orbital": {"eV": 6.8, "percent_on_the_guest": 10}}, "-1": {"nearest_atoms_Å": {"Si": [1.52], "O": [2.19], "N": [2.36, 2.36]}, "largest_move_of_a_host_atom_Å": 0.52, "the_cell's_moment_μB": 0, "highest_filled_orbital": {"eV": 1.09, "percent_on_the_guest": 43}, "lowest_empty_orbital": {"eV": 7.15, "percent_on_the_guest": 1}}}}, "DD-RSH-CAM": {"moments_and_shares": "Hirshfeld's and Voronoi's, in our DFT code", "by_charge": {"+1": {"nearest_atoms_Å": {"N": [1.02], "Si": [2.2, 2.23, 2.24]}, "largest_move_of_a_host_atom_Å": 0.22, "the_cell's_moment_μB": 0, "highest_filled_orbital": {"eV": -0.22, "percent_on_the_guest": 0}, "lowest_empty_orbital": {"eV": 8.38, "percent_on_the_guest": 9}}, "-1": {"nearest_atoms_Å": {"Si": [1.52], "O": [2.16], "N": [2.34, 2.35]}, "largest_move_of_a_host_atom_Å": 0.47, "the_cell's_moment_μB": 0, "highest_filled_orbital": {"eV": 1.24, "percent_on_the_guest": 46}, "lowest_empty_orbital": {"eV": 8.72, "percent_on_the_guest": 1}}}}}, "structure": {"host": {"relaxed_in": "r²SCAN", "relaxed_by": "our DFT code", "cell": {"a": 8.885, "b": 5.501, "c": 4.856}, "sites": [["Si", "8b", 0.1768, 0.1507, 0], ["O", "4a", 0, 0.2111, 0.0515], ["N", "8b", 0.2182, 0.1241, 0.6551]], "starting_structure": "a measured one from the Crystallography Open Database"}, "defect_in_r²SCAN": {"supercell_vectors_Å": [[8.885, -5.501, 0.0], [-8.885, -5.501, 0.0], [0.0, -5.501, -9.712]], "the_16_nearest_atoms_from_the_guest_by_charge_Å": {"+1": [["N", -0.92, -0.43, 0.28], ["Si", -0.7, -0.35, 2.1], ["Si", -2.07, 0.8, -0.46], ["Si", -0.69, -2.11, -0.46], ["O", 0.87, -0.03, 2.25], ["O", 0.87, -2.37, -0.17], ["O", 0.84, -0.07, -2.53], ["N", -1.64, 0.89, -2.1], ["N", -1.67, 2.26, 0.33], ["N", 2.78, -0.53, 0.35], ["Si", -0.72, -0.37, -2.86], ["N", -1.11, -1.88, -2.1], ["Si", 2.45, -0.38, 2.03], ["Si", 2.46, -2.05, -0.41], ["O", 0.83, 3.13, -0.16], ["N", -1.67, 0.87, 2.76]], "-1": [["Si", -0.67, -1.26, 0.56], ["O", 0.8, -1.57, 1.27], ["N", -1.85, -0.29, 1.42], ["N", -1.25, -1.69, -1.08], ["N", -1.89, 1.09, -1.07], ["Si", -2.15, 1.19, 0.63], ["O", 0.66, 2.0, -1.55], ["Si", -2.18, -0.45, -1.81], ["Si", 2.32, -1.63, 0.74], ["Si", -0.92, 2.31, -1.79], ["N", -1.26, 2.46, 1.39], ["N", 2.6, -1.73, -0.97], ["N", 3.14, 1.02, -1.0], ["N", -1.27, -2.97, 1.35], ["N", 3.22, -0.34, 1.43], ["Si", 2.24, 2.27, -1.76]]}}}, "notes": {"on all the methods": ["Charges from +1 to −1 were calculated, in a supercell of 80 atoms whose images lie 10.4 Å apart. There, at one mean-value k-point, away from Γ, VASP relaxed 58 defect structures with PBEsol, and then, with r²SCAN, the best at each charge that the defect held. A relaxation stops, often at its first step in the second functional, once it is predicted to gain under 4 meV more in the first or 8 meV in the second (16 after its first step), and that gain is counted. One that runs out of steps may have up to 50 meV left. The size correction (after Kumagai and Oba) uses a static permittivity of 5.4 to 6.5 by axis. Of the structures in PBEsol, 36 began from random places, at charges of +1, 0 and −1. Where PBEsol left other forms near the best there, the lowest few were relaxed in r²SCAN too. Last, four in PBEsol began from the best structure of a nearby charge. That stage, with its finds carried to nearby charges, lowered the first supercell's own state by 0.12 eV at −1. Since the first supercell's size can decide between close structures, one more of them, at a charge of +1, was relaxed in r²SCAN in a larger one too. No clearly lower state came of that.", "Only its likeliest places and some random ones were calculated, so a lower one may have been missed.", "Only the nearest neighbours are listed, so longer bonds may be left out.", "Every value leaves out spin–orbit coupling, which in r²SCAN hardly changes the host's gap.", "The host was relaxed with its symmetry kept. On a coarser k-mesh that both codes took, VASP's gap with the supercell's PAW files differs from our DFT code's in HSE06 by +0.005 eV (+0.1%), and in DD-RSH-CAM by +0.015 eV (+0.2%).", "DD-RSH-CAM's share of exact exchange comes from the electronic permittivity in r²SCAN, and wasn't made self-consistent. Fitted to the screening in the random-phase approximation on r²SCAN's bands, its inverse range is 1.41 Å⁻¹.", "The search can still miss a lower structure. In 91 settled defects of a random sample, twelve further random starting structures at each charge that they held lowered the least energy at some Fermi level by over 0.1 eV in 11, in r²SCAN's first supercell. The median of those falls was 0.4 eV (17% of the gap), and the largest 1.9 eV. Counting unstable charges too, 27 of 424 states fell by over 0.1 eV. This record's values include no such further random structures.", "To scale any error here, 0.1 eV is 1.5% of this crystal's gap in HSE06. The tests and other runs of ours that the methods' notes cite mostly used earlier builds of the programs."], "on r²SCAN": ["Aligned by the mean electrostatic potential, HSE06's valence-band top lies 0.72 eV below r²SCAN's, and its conduction-band bottom 0.27 eV above r²SCAN's, whose gap is 5.63 eV with the supercell's settings. Unless it is said below, a deep level stays put while those edges move, so its depth changes by that edge's shift.", "With r²SCAN, VASP also relaxed the states that are stable or nearly so in a larger supercell, of 160 atoms whose images lie 13.2 Å apart, and corrected them likewise. That changed their energies by −0.02 eV at +1, 0.00 eV at 0 and 0.00 eV at −1. The results include those changes, while the structures and the relaxation that follows a capture are the first cell's. Any other charge takes the change of the nearest one that was repeated. Counting from the valence-band top, the first cell alone gave (+1/−1) at 3.80 eV.", "The level (+1/−1) takes more than one electron at once (negative U), and there the charge 0 lies 0.46 eV higher.", "At a charge of +1, it has 1 N at 1.05 Å. At a charge of −1, it has 1 Si at 1.53 Å.", "At a charge of −1 the defect can capture a hole from the valence-band top, which frees 3.34 eV. The atoms then move, by 3.7 amu^½ Å in mass-weighted distance, and give 2.02 eV to phonons, so the emission peaks at 1.32 eV. Of that relaxation, 0.27 eV is the correction for the cell's size, mostly for the ions' polarisation beyond it. The motion and its forces are only those within the cell. The two states' parabolas cross 0.21 eV up, which is the classical barrier to capture without light. Any error in HSE06's gap passes into these energies. This capture is at the level (0/−1), 3.34 eV above the valence-band top and 3.27 eV below the conduction-band bottom. That isn't among the levels above, since the state at a charge of 0 misses being stable by 0.46 eV where it comes nearest. In that state, with one unpaired electron and 74% of the atoms' spin on one H, it has 3 O at 2.37 to 2.76 Å, 3 N at 2.50 to 2.90 Å and 1 Si at 2.84 Å. With the atoms held, the captured hole's level lies near its band as the supercell's own run has that, which needn't be at the edge from which these energies count. So it may be mixed with that band's states, which would weaken the forces, and the phonons' energy, the Huang–Rhys factor and any emission's width aren't settled. The hole is taken from its band's edge, though by this method it first traps itself in this crystal, by 0.26 eV, which would lower the zero-phonon line by as much. In our tests of an earlier version of this method in GaN, emission peaks were 0.15 to 0.9 eV too low, or 4 to 26% of its gap.", "H₂ is taken as no richer than at 1000 K and 1 bar, and all else is at 0 K. With the Fermi level less than 1.17 eV above the valence-band top, or less than 0.17 eV below the conduction-band bottom, its energy is below zero, so it would form until it had pushed the Fermi level back.", "HSE06 often makes so wide a gap too narrow, by a few tenths of an eV or, in the widest, by over 2 eV, so levels may lie further from one edge or both than is given, and one just inside the true gap may be missed. The edges' error also passes into the formation energies of charged states, and of those with a shallow or localised carrier.", "The chemical potentials rest on energies at 0 K in r²SCAN, by our DFT code, of the elements, the host and any competing phases, each relaxed within its symmetry and searched for lower magnetic states in small cells. Those phases were picked from lists of known and predicted crystals by earlier calculations and learned potentials' estimates, so one may have been missed. Unmeasured cells that seem to be only the host with a little of the guest weren't counted."], "on HSE06": ["Our DFT code then relaxed the perfect cell and four of the defect's structures in HSE06, on the same lattice. The perfect cell's atoms hardly moved. The valence-band top and the gap of 6.60 eV are HSE06's by our DFT code for the crystal's own cell, whose atoms were relaxed likewise, but on a k-mesh and with its symmetry kept. That narrowed the gap by 0.02 eV.", "At each structure's end our DFT code searched for a lower electronic state, with the net spin free. The atoms were held in that search, so it can miss a state that is lower only once they have moved. For the states that count it found none more than 0.03 eV lower.", "With r²SCAN, VASP also relaxed the states that are stable or nearly so in a larger supercell, of 160 atoms whose images lie 13.2 Å apart, and corrected them likewise. That changed their energies by −0.02 eV at +1, 0.00 eV at 0 and 0.00 eV at −1. HSE06 wasn't run in that cell, and its energies at those charges are given the same changes. Any other charge takes the change of the nearest one that was repeated.", "As the Fermi level rises through the gap, the defect's charge goes from +1 to −1. (+1/−1) lies 3.80 eV above the valence-band top and 2.80 eV below the conduction-band bottom. It takes more than one electron at once (negative U), and there the charge 0 lies 0.61 eV higher.", "Counting from the valence-band top, the study from r²SCAN's energies, in HSE06's gap of 6.62 eV on r²SCAN's structure, has (+1/−1) at 3.81 eV.", "At a charge of +1, it has 1 N at 1.04 Å. At a charge of −1, it has 1 Si at 1.52 Å.", "The defect's own relaxation in HSE06 gained 0.02 eV at +1, 0.00 eV at 0 and 0.01 eV at −1.", "From H₂ gas at 1000 K and 1 bar, whatever else that would form, H⁺ costs −1.14 eV with the Fermi level at the valence-band top.", "HSE06 often makes so wide a gap too narrow, by a few tenths of an eV or, in the widest, by over 2 eV, so levels may lie further from one edge or both than is given, and one just inside the true gap may be missed."], "on DD-RSH-CAM": ["Our DFT code then relaxed the perfect cell and four of the defect's structures in DD-RSH-CAM, on the same lattice. The perfect cell's atoms moved by up to 0.09 Å, which gained 0.27 eV, and the defect's structures were given the same moves beforehand. The valence-band top and the gap of 8.13 eV are DD-RSH-CAM's by our DFT code for the crystal's own cell, whose atoms were relaxed likewise, but on a k-mesh and with its symmetry kept. That narrowed the gap by 0.09 eV. DD-RSH-CAM's share of exact exchange falls from 100% at short range to 31% at long range, which is the inverse of the crystal's electronic permittivity, and is half way between at 0.3 Å.", "At each structure's end our DFT code searched for a lower electronic state, with the net spin free. The atoms were held in that search, so it can miss a state that is lower only once they have moved. For the states that count it found none more than 0.03 eV lower.", "With r²SCAN, VASP also relaxed the states that are stable or nearly so in a larger supercell, of 160 atoms whose images lie 13.2 Å apart, and corrected them likewise. That changed their energies by −0.02 eV at +1, 0.00 eV at 0 and 0.00 eV at −1. DD-RSH-CAM wasn't run in that cell, and its energies at those charges are given the same changes. Any other charge takes the change of the nearest one that was repeated.", "As the Fermi level rises through the gap, the defect's charge goes from +1 to −1. (+1/−1) lies 4.85 eV above the valence-band top and 3.28 eV below the conduction-band bottom. It takes more than one electron at once (negative U), and there the charge 0 lies 0.53 eV higher.", "Counting from the valence-band top, the study from r²SCAN's energies, in HSE06's gap of 6.6 eV, has (+1/−1) at 3.81 eV. That puts (+1/−1) 2.81 eV below HSE06's conduction-band bottom.", "At a charge of +1, it has 1 N at 1.02 Å. At a charge of −1, it has 1 Si at 1.52 Å.", "The defect's own relaxation in DD-RSH-CAM gained 0.11 eV at +1, 0.01 eV at 0 and 0.03 eV at −1.", "From H₂ gas at 1000 K and 1 bar, whatever else that would form, H⁺ costs −2.16 eV with the Fermi level at the valence-band top.", "In our tests on oxides of Zn, Cd or main-group metals, DD-RSH-CAM's gap was usually wider than the measured one, in nine of them by 0.7 eV on average. So this gap may be too wide, and levels may lie nearer one edge or both than is given."]}, "run_times": ["HSE06 single point, with a search for lower states, in our DFT code (80 atoms): 199 s on 8 vCPUs (AMD EPYC).", "HSE06 relaxation, with a search for lower states, in our DFT code (80 atoms): 94 s on 8 vCPUs (AMD EPYC).", "HSE06 band edges of the host in our DFT code (10 atoms): 11 s on 16 vCPUs (AMD EPYC).", "HSE06 relaxation of the host's own cell in our DFT code (10 atoms): 100 s on 8 vCPUs (Intel Xeon).", "HSE06 band edges of the host in our DFT code (10 atoms): 27 s on 8 vCPUs (Intel Xeon).", "HSE06 relaxation, with a search for lower states, in our DFT code, 4 runs (81 atoms): 13 to 23 s each on one H200.", "DD-RSH-CAM single point, with a search for lower states, in our DFT code (80 atoms): 254 s on 8 vCPUs (AMD EPYC).", "DD-RSH-CAM relaxation, with a search for lower states, in our DFT code (80 atoms): 207 s on 8 vCPUs (AMD EPYC).", "DD-RSH-CAM band edges of the host in our DFT code (10 atoms): 16 s on 16 vCPUs (AMD EPYC).", "DD-RSH-CAM relaxation of the host's own cell in our DFT code (10 atoms): 52 s on 8 vCPUs (AMD EPYC).", "DD-RSH-CAM band edges of the host in our DFT code (10 atoms): 79 s on 8 vCPUs (Intel Xeon).", "DD-RSH-CAM relaxation, with a search for lower states, in our DFT code, 4 runs (81 atoms): 20 to 42 s each on one H200.", "HSE06 single point of a reference in our DFT code (2 atoms): 5 s on 8 vCPUs (AMD EPYC).", "DD-RSH-CAM single point of a reference in our DFT code (2 atoms): 7 s on 8 vCPUs (AMD EPYC).", "r²SCAN single point, with a search for lower states, in our DFT code, 3 runs (80 to 81 atoms): 29 to 37 s each on 8 vCPUs (AMD EPYC).", "r²SCAN single point of a reference in our DFT code (2 atoms): 4 s on 8 vCPUs (AMD EPYC).", "G₀W₀ of the host in our DFT code (10 atoms): 10 s on 16 vCPUs (AMD EPYC).", "G₀W₀ of a doped supercell in our DFT code, 2 runs (81 atoms): 44 to 45 s each on 16 vCPUs (AMD EPYC)."]}